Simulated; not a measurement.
{"formula": "AgZn2Al", "space_group": "Pmmm", "property": "orbital make-up of the electronic states", "method": {"name": "r²SCAN, with Löwdin's projections of the states", "program": "our DFT code", "known_error": "In our tests on 61 crystals, our DFT code and VASP agreed within 0.05 eV on a centre and 1 point on a share nine times in ten, but another choice of orbitals often changes a share by 10 to 60% of itself, and typically moves a centre by 0.1 eV, or by 0.3 for an early metal's d and 0.7 for a metal's p."}, "notes": ["Our DFT code projects the states on free atoms' orbitals, made orthogonal by Löwdin's method, and our own script averages over energy, so counts and shares are approximate.", "A shell's centre is the mean energy of the middle 80% of its filled states, over all its element's atoms, and its marks are the means around their 10% and 90% points. Its count includes its share of the bonds, so a formally empty shell has one too.", "In our tests against measurement (in arXiv:1505.05245 and arXiv:2007.11150), r²SCAN put the d states of Zn and Cd 1.6 to 3.2 eV too high.", "Energies are from the Fermi level, and states are counted down to −12 eV, or −17 for Zn 3d and Al 3p. A shell may have gaps between its marks, so its centre is a mean and needn't be a level. Weight in a distant band can pull a mark far out, and the centre too.", "Densities of states are of both spins, and are converged to about 5%, except beside narrow peaks and in dips. Those at the Fermi level are averaged over about 0.1 eV, so beside a steep edge they take in its tail."], "caution": "Some of these results are doubtful; see the notes after them.", "values": {"filled_shells": {"Ag 4d": {"electrons_per_atom": 9.8, "centre_eV": -5.87, "lower_mark_eV": -7.2, "upper_mark_eV": -4.7}, "Zn 3d": {"electrons_per_atom": 10.0, "centre_eV": -8.07, "lower_mark_eV": -8.5, "upper_mark_eV": -7.4}, "Al 3p": {"electrons_per_atom": 3.0, "centre_eV": -4.29, "lower_mark_eV": -8.6, "upper_mark_eV": -0.9}}, "states_at_the_fermi_level_per_eV_per_atom": 0.25, "mean_states_per_eV_per_atom_in_ranges_from_the_fermi_level": {"−1.5 to 0 eV": 0.25, "−0.3 to 0 eV": 0.21, "0 to 0.3 eV": 0.28, "0 to 1.5 eV": 0.29}, "shares_at_the_fermi_level_percent": {"Al 3p": 32, "Ag 4d": 6, "Zn 3d": 2, "the rest": 60}, "states_at_the_fermi_level_per_eV_per_atom_of_its_element": {"Ag 4d": 0.057, "Zn 3d": 0.009, "Al 3p": 0.33}}, "structure": {"cell": {"a": 2.97, "b": 3.855, "c": 5.365}, "sites": [["Ag", "1a", 0, 0, 0], ["Zn", "2t", 0.5, 0.5, 0.2553], ["Al", "1c", 0, 0, 0.5]], "relaxed_in": "r²SCAN", "starting_structure": "a calculated one from the Alexandria database"}, "ground_state": {"method": "r²SCAN", "program": "our DFT code", "energy_above_hull_meV_per_atom": 38, "magnetic_order": "none"}, "notes_on_the_results": {"notes": ["Within 1.5 eV of the Fermi level the density of states, per eV and atom and averaged over about 0.1 eV, is highest (0.31) at +0.65 eV. Within 1.5 eV of the Fermi level it is lowest (0.20) at −0.35 eV.", "The rest of the states lies in shells that aren't named, such as most elements' outer s, or in no orbital, as between the atoms. At the Fermi level it is so large that the named shells are a poor description. Most metals' empty p shells aren't projected on, so their neighbours' counts and shares take in part of that weight."]}, "run_times": {"this_property": ["Our DFT code, r²SCAN single point with density of states (4 atoms, 756 k-points, 4,488-point k-mesh for the density of states): 36 s on 4 vCPUs (Intel Xeon)."]}}